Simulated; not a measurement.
{"formula": "Cu2CrTe3", "space_group": "C2/m", "property": "magnetic ground state among collinear orders", "method": {"name": "r²SCAN", "program": "dft", "known_error": "On metals of V to Ni other than oxides and halides in our tests, it told rightly whether a magnet has a net moment or is an antiferromagnet in 82 of 96, made strong magnets' net moments 14% too large on average, and gave moments to 13 of 22 that have no magnetic order. Its competing phases and elements may have used any of our builds. Put on one zero, their energies agreed within 0.13 meV per atom in nine of ten, but about one magnetic run in fifty ended in another state."}, "notes": ["The moments are spins alone, and a site's is that within a sphere whose radius is about 0.4 of its atom's shortest bond.", "A label such as Cu1 counts that element's sites, in the structure's order.", "The values with spin–orbit coupling rest on a further run, with no atom moved and the spins started along c. All the others leave it out.", "Plain r²SCAN's moments in the antiferromagnetic metals that we tested were about right where the measured ones are large, but 1 to 2 μB too high where those are about 2 μB or less. Plain r²SCAN also gives moments, small or large, to many metals that have no magnetic order."], "caution": "Some of these results are doubtful; see the notes after them.", "values": {"magnetic_order": "antiferromagnetic", "kind_of_order_is_decided_in_this_method": true, "net_moment_μB_per_formula_unit": 0.0, "site_moments_μB": {"Cu1": [0.07, -0.07], "Cr": [3.17, -3.17], "Te1": [0.13, -0.13], "Te2": [0.09, -0.09], "Te3": [0.08, -0.08]}, "with_spin_orbit": {"sizes_of_spin_moments_μB": {"Cr": 3.18}}, "without_it_on_the_same_k_points": {"sizes_of_spin_moments_μB": {"Cr": 3.17}}, "list_of_orders": [{"order": "the ground state's order (spins opposed in none of the Cr–Cr pairs at 3.99 Å, none at 4.39 Å, none at 6.22 Å, all at 7.10 Å and none at 7.14 Å)", "energy_meV_per_magnetic_atom": -11.9}, {"order": "spins opposed in none of the Cr–Cr pairs at 3.99 Å, all at 4.39 Å, none at 6.22 Å, all at 7.10 Å and all at 7.14 Å", "energy_meV_per_magnetic_atom": -4.0}, {"order": "parallel spins", "energy_meV_per_magnetic_atom": 0}, {"order": "spins opposed in none of the Cr–Cr pairs at 3.99 Å, none at 4.39 Å, all at 6.22 Å, all at 7.10 Å and none at 7.14 Å", "energy_meV_per_magnetic_atom": 11.0}, {"order": "spins opposed in all of the Cr–Cr pairs at 3.99 Å, half at 4.39 Å, all at 6.22 Å, none at 7.10 Å and half at 7.14 Å", "energy_meV_per_magnetic_atom": 59}]}, "structure": {"cell": {"a": 20.079, "b": 3.986, "c": 7.103, "beta": 97.15}, "sites": [["Cu", "4i", 0.0404, 0, 0.1552], ["Cu", "4i", 0.2867, 0, 0.575], ["Cr", "4i", 0.3439, 0, 0.9534], ["Te", "4i", 0.0895, 0, 0.8402], ["Te", "4i", 0.248, 0, 0.2134], ["Te", "4i", 0.4145, 0, 0.6445]], "relaxed_in": "r²SCAN", "starting_structure": "a calculated one from the Alexandria database"}, "ground_state": {"method": "r²SCAN", "program": "dft", "energy_above_hull_meV_per_atom": 38}, "notes_on_the_results": {"notes": ["By their coarse meshes of k-points, the list's energies can be several meV off.", "Spins are parallel out to 6.22 Å, and opposed in all of the Cr–Cr pairs at 7.10 Å and in none at 7.14 Å.", "This is the lowest state found from 12 collinear starts. The list's distances and energies, per Cr, are from rougher runs with fewer k-points, on the structure relaxed from parallel spins. With the full k-points, and relaxed only where that promised a gain, this state lies 14.7 meV per Cr below parallel spins. Relaxing this order promised next to no gain, so its structure is the one to which the parallel start relaxed. The list leaves out further states, from +12.9 up."]}}